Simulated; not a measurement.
{"material": "amorphous Sb₂₁Si₁₆Te₅₆.₇Se₆.₃", "family": "chalcogenide glasses", "design": {"Ge": 0, "As": 0, "Sb": 21, "Si": 16, "Ga": 0, "chalcogens": {"Te": 90, "Se": 10}}, "nominal_atomic_percent": {"Sb": 21, "Si": 16, "Te": 56.7, "Se": 6.3}, "method": "One small cell of this glass, which a learned potential quenched from the melt. r²SCAN-D3 in the DFT code relaxed the atoms without spin, in a cell whose volume the potential had set, and HSE06 was run on the result. A gap lies between a cell's highest filled and lowest empty levels at Γ. The gap without tail states leaves about four orbitals per hundred atoms out of each band. The formation energy is from the elements' crystals, with no correction. The quench is many orders of magnitude faster than any real melt's, and the glass has no hydrogen or pores, so a deposited film may be denser or lighter. This composition may crystallise or unmix when it is really melted. In tests r²SCAN-D3 lowered the potential's resting cells by 20 to 75 meV/atom, so the potential's structures are approximate. No glass with Sb and without Ge was compared with measurements. In such selenides this potential has given Sb four Se at 2.72 Å, where measured Ge–Ga–Sb–Se glasses have three at 2.58 Å, so this network may be its artefact.", "check_against_measurements": "None of these values has been checked against measurements.", "atoms_in_the_cell": {"Sb": 16, "Se": 5, "Si": 13, "Te": 45}, "shows_crystalline_order": false, "formation_energy_ev_per_atom": -0.033, "r2scan_gap_ev": 0.786, "r2scan_gap_without_tail_states_ev": 1.321, "hse06_gap_ev": 1.147, "hse06_gap_without_tail_states_ev": 1.7, "relaxation": {"converged": true, "steps": 32, "energy_change_ev": -2.367, "largest_force_left_ev_per_angstrom": 0.038}, "structure_from_the_learned_potential": {"cubic_cell_side_angstrom": 14.114, "positions_angstrom": {"Sb": [[6.623, 9.679, 9.537], [3.769, 11.7, 3.877], [13.666, 7.878, 3.701], [9.572, 1.108, 5.426], [0.537, 13.412, 12.051], [3.608, 3.768, 4.512], [4.48, 9.814, 0.278], [2.992, 2.424, 10.093], [3.682, 6.814, 8.882], [9.824, 8.332, 2.175], [0.241, 1.864, 6.731], [12.022, 9.392, 9.612], [11.37, 6.155, 3.254], [2.085, 10.639, 9.551], [6.246, 4.543, 11.104], [11.855, 2.598, 10.223]], "Se": [[13.621, 4.074, 11.514], [13.339, 3.438, 1.258], [8.059, 13.138, 4.914], [5.569, 5.238, 5.519], [1.39, 1.476, 13.291]], "Si": [[12.186, 5.39, 0.922], [6.73, 12.833, 0.148], [6.628, 5.902, 3.633], [9.173, 11.337, 12.005], [0.386, 13.049, 2.764], [8.105, 4.731, 0.378], [12.17, 9.133, 5.459], [7.951, 12.798, 7.16], [3.381, 11.969, 1.279], [3.323, 0.053, 4.657], [12.708, 5.986, 7.167], [13.525, 2.602, 13.24], [5.08, 6.229, 1.915]], "Te": [[7.644, 8.078, 4.22], [14.048, 10.093, 11.456], [9.327, 0.55, 8.173], [13.229, 10.52, 7.303], [11.524, 1.183, 12.674], [1.582, 1.134, 3.153], [10.272, 11.859, 0.152], [8.648, 10.417, 7.573], [3.102, 12.811, 11.054], [2.935, 8.344, 6.6], [6.828, 10.698, 1.508], [13.545, 6.739, 9.39], [7.074, 2.795, 13.231], [10.306, 5.273, 13.329], [3.73, 8.792, 10.949], [12.044, 13.813, 5.431], [9.35, 4.762, 10.041], [6.967, 12.595, 11.739], [10.677, 7.445, 6.631], [11.851, 9.07, 13.996], [1.945, 3.886, 7.891], [3.546, 8.18, 2.406], [5.703, 2.418, 9.283], [8.854, 4.526, 7.388], [6.596, 6.753, 14.061], [10.762, 10.439, 3.828], [3.393, 4.706, 11.697], [5.659, 13.283, 8.108], [4.542, 14.066, 0.476], [12.102, 13.782, 2.677], [1.033, 11.276, 4.461], [8.293, 4.127, 2.849], [8.586, 8.925, 11.644], [6.475, 7.047, 8.502], [0.589, 6.067, 5.568], [5.328, 1.532, 4.58], [2.448, 14.06, 7.032], [13.68, 0.607, 9.2], [3.784, 4.111, 1.687], [13.806, 7.076, 14.07], [8.717, 0.022, 0.927], [10.849, 12.143, 10.339], [4.521, 10.711, 7.285], [11.709, 3.676, 6.878], [0.932, 11.805, 0.605]]}}, "structure_relaxed_by_dft": {"cubic_cell_side_angstrom": 14.114, "positions_angstrom": {"Sb": [[6.413, 9.154, 9.318], [3.651, 11.517, 3.838], [13.546, 8.197, 3.698], [8.83, 0.877, 5.215], [0.512, 13.628, 12.03], [3.577, 3.567, 4.114], [4.594, 9.918, 0.174], [3.234, 2.46, 9.797], [3.054, 6.63, 8.907], [9.498, 8.11, 2.659], [0.596, 1.287, 6.785], [11.629, 9.985, 9.525], [11.516, 6.142, 3.408], [1.894, 10.674, 9.578], [6.491, 4.632, 10.858], [11.777, 2.42, 10.29]], "Se": [[13.496, 4.122, 11.27], [13.7, 3.921, 1.046], [7.664, 12.64, 5.061], [5.06, 5.339, 5.249], [1.553, 1.705, 13.147]], "Si": [[12.168, 5.651, 0.884], [6.639, 12.851, 0.482], [6.397, 5.997, 3.54], [9.267, 11.438, 12.322], [0.274, 13.133, 2.803], [7.955, 4.638, 0.283], [12.125, 9.282, 5.601], [8.022, 12.344, 7.306], [3.316, 11.937, 1.262], [3.474, 14.009, 4.665], [13.22, 6.299, 7.339], [13.671, 2.812, 13.14], [5.029, 6.276, 1.645]], "Te": [[7.556, 7.864, 4.72], [13.894, 10.457, 11.383], [9.356, 0.305, 7.94], [12.971, 11.033, 7.244], [11.74, 1.234, 12.941], [1.615, 1.086, 3.358], [10.225, 12.071, 0.485], [8.861, 9.997, 7.705], [3.08, 12.701, 11.203], [2.663, 8.671, 6.575], [6.583, 10.824, 1.983], [0.067, 7.204, 9.402], [7.077, 2.74, 13.043], [10.239, 5.143, 13.391], [3.536, 8.679, 10.813], [11.49, 0.055, 5.351], [9.516, 4.735, 10.007], [6.85, 12.181, 12.157], [10.992, 7.414, 6.854], [11.491, 9.113, 0.149], [2.105, 3.646, 7.451], [3.321, 8.125, 1.905], [5.96, 2.553, 9.011], [9.703, 4.076, 7.293], [6.651, 6.801, 13.902], [10.629, 10.399, 3.875], [3.397, 4.81, 11.346], [5.828, 12.674, 8.507], [4.451, 14.112, 0.592], [12.142, 0.047, 2.592], [0.883, 11.4, 4.491], [8.112, 4.241, 2.777], [9.554, 8.905, 12.235], [6.178, 6.56, 8.344], [0.904, 6.5, 5.448], [5.43, 1.468, 4.487], [2.794, 13.736, 7.123], [13.705, 0.305, 9.264], [3.856, 4.095, 1.331], [13.472, 7.348, 13.623], [8.601, 0.152, 1.093], [10.639, 12.499, 10.5], [5.077, 10.277, 7.089], [12.456, 3.809, 7.322], [0.828, 11.938, 0.62]]}}, "run_times": ["a learned potential's quench at 0.5 K/ps in LAMMPS, 4 melts to a run, 4 runs (399 to 400 atoms): 4,482 to 6,600 s each on 4 vCPUs (AMD EPYC).", "a learned potential's quench of 6 small cells in LAMMPS (79 atoms): 231 s on 4 vCPUs (AMD EPYC).", "r²SCAN-D3 relaxation, 6 runs (77 to 83 atoms): 163 to 682 s each on 16 vCPUs (AMD EPYC, Intel Xeon).", "r²SCAN-D3 single point, 6 runs (77 to 83 atoms): 8 to 21 s each on 16 vCPUs (AMD EPYC, Intel Xeon).", "HSE06 single point, 6 runs (77 to 83 atoms): 30 to 76 s each on 16 vCPUs (AMD EPYC, Intel Xeon)."]}